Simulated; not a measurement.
{"formula": "Y4NCl6", "space_group": "Pbam", "property": "band gap", "method": {"name": "HSE06, without phonons or spin–orbit coupling", "program": "dft", "known_error": "In our tests HSE06 left no gap in two magnets that are measured to have one of about 1 eV or more."}, "notes": ["The calculation keeps the crystal's symmetry, so it could miss a gap that needs orbitals or charges to order, or atoms to pair.", "The remaining notes are on the crystal's structure and ground state.", "Without a U, r²SCAN+rVV10 can turn an insulating oxide or halide with moments into a metal.", "r²SCAN+rVV10 can give a metal moments that are too large, or that the real one lacks, and can choose the wrong order."], "caution": "The crystal's structure or ground state is in some doubt; see the notes after the results.", "values": {"band_gap_eV": 0.0}, "structure": {"cell": {"a": 12.113, "b": 12.676, "c": 3.688}, "sites": [["Y", "4g", 0.1231, 0.1477, 0], ["Y", "4h", 0.1038, 0.921, 0.5], ["N", "2a", 0, 0, 0], ["Cl", "4g", 0.2375, 0.8227, 0], ["Cl", "4h", 0.0118, 0.2627, 0.5], ["Cl", "4h", 0.2347, 0.57, 0.5]], "relaxed_in": "r²SCAN+rVV10", "starting_structure": "a guess, made by putting other elements into another crystal's structure, and relaxing or resizing it with learned potentials"}, "ground_state": {"method": "r²SCAN+rVV10", "program": "dft", "energy_above_hull_meV_per_atom": 42, "band_gap_eV": 0.0, "magnetic_order": "ferromagnetic", "kind_of_order_is_decided_in_this_method": false}, "notes_on_the_results": {"notes": ["Neither spin has a gap at the Fermi level in HSE06.", "The remaining notes are on the crystal's structure and ground state.", "The magnetic order is undecided, since the lowest states are too close to rank with confidence."]}, "run_times": {"this_property": ["HSE06 single point with band energies (22 atoms, 32 k-points, bands at 6 k-points, spin-polarised): 2.5 min on 32 vCPUs (Intel Xeon)."]}}